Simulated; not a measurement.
{"formula": "Hf3Mn2Rh", "space_group": "P4/mmm", "property": "magnetic moments under pressure", "method": {"name": "r²SCAN, from cells of slightly less and more volume with the shape and atoms relaxed, at 0 K", "program": "dft", "known_error": "In our tests of r²SCAN on three strongly magnetic metals, the net moment's fall with pressure was within 12% of the measured one in two of them, but three times too small in YFe₂, and in 29 crystals whose d ln m/d ln V was 1 or more, another meta-GGA found no magnetic order in half, and typically differed by a factor of two in the rest."}, "notes": ["The values leave out spin–orbit coupling.", "The remaining notes are on the crystal's structure and ground state.", "r²SCAN can give a metal moments that are too large, or that the real one lacks, and can choose the wrong order."], "caution": "Some of these results are doubtful; see the notes after them.", "values": {"log_moment_slope_with_log_volume": 7.01, "hydrostatic_bulk_modulus_GPa": 172}, "structure": {"cell": {"a": 3.18, "c": 9.552}, "sites": [["Hf", "1a", 0, 0, 0], ["Hf", "2g", 0, 0, 0.3238], ["Mn", "2h", 0.5, 0.5, 0.1678], ["Rh", "1d", 0.5, 0.5, 0.5]], "relaxed_in": "r²SCAN", "starting_structure": "a calculated one from the Alexandria database"}, "ground_state": {"method": "r²SCAN", "program": "dft", "energy_above_hull_meV_per_atom": 77, "magnetic_order": "ferromagnetic", "kind_of_order_is_decided_in_this_method": false}, "notes_on_the_results": {"notes": ["With 2% less and more volume (steps of 0.02 in ln V), and the shape and atoms relaxed, in the same magnetic order, the pressure changes by +3.58 and −3.28 GPa, which is a bulk modulus of 172 GPa. Each 1% of volume changes a by 0.35% and c by 0.30%.", "The integral of the spin density's size, which is 0.34 μB per atom, changes by −13.07% when squeezed and by +14.95% when stretched, so d ln m/d ln V is 7.01. The net moment changes by −0.043 and +0.050 μB per formula unit.", "Its elastic constants didn't settle whether the structure is mechanically stable, and these results are for it with its symmetry kept.", "The remaining notes are on the crystal's structure and ground state.", "The magnetic order is undecided, since the lowest states are too close to rank with confidence."]}, "run_times": {"this_property": ["r²SCAN relaxation in a fixed cell, 5 runs (6 atoms, 968 k-points, spin-polarised): from 14 s to 25 s (both of those: 3 steps) on 16 vCPUs (AMD EPYC), summing to 92 s."]}}